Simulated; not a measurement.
{"formula": "CaTi2O5", "space_group": "Cmcm", "property": "dielectric response", "method": {"name": "r²SCAN perturbation theory, at 0 K", "program": "dft", "known_error": "In our tests against measurements, in r²SCAN, electronic permittivities under 5, in transition metals' compounds, were typically 10% off (4 crystals), and static ones under 20 were 4% off (85, mostly measured at room temperature)."}, "notes": ["The indices and the reflectance, at normal incidence, hold well below the gap and above the vibrations, and the polarisability is by Clausius and Mossotti's relation. A single permittivity is a mean over directions, and the single index and the reflectance follow from the mean electronic permittivity. The principal indices are listed lowest first, and the birefringence is their spread.", "Tensors have x along a and y in the plane of a and b, and a Born tensor is that of the atom at its site's listed position, with a row for each direction of the field. An element's sites are numbered in the structure's order.", "The listed frequencies are harmonic, at Γ and transverse, with each degenerate set given once. Stability away from Γ wasn't calculated.", "The remaining notes are on the crystal's structure and ground state.", "In a wide-gap oxide of Ti, V, Nb, Ta, Mo or W, the gap in r²SCAN is typically 0 to 15% below the measured edge of absorption, by our tests."], "structure": {"cell": {"a": 3.769, "b": 11.017, "c": 11.428}, "sites": [["Ca", "4c", 0, 0.095, 0.25], ["Ti", "8f", 0, 0.2065, 0.5973], ["O", "4c", 0, 0.7126, 0.25], ["O", "8f", 0, 0.0567, 0.6201], ["O", "8f", 0, 0.2378, 0.0758]], "relaxed_in": "r²SCAN", "starting_structure": "a calculated one from the Materials Project"}, "values": {"static_permittivity": 8.77, "electronic_permittivity": 3.43, "ionic_permittivity": 5.34, "refractive_index": 1.85, "principal_refractive_indices": [1.814, 1.862, 1.878], "birefringence": 0.064, "reflectance_below_the_gap": 0.089, "electronic_polarisability_Å3_per_formula_unit": 12.7, "static_permittivity_tensor": [[9.83, 0, 0], [0, 6.34, 0], [0, 0, 10.1]], "electronic_permittivity_tensor": [[3.47, 0, 0], [0, 3.29, 0], [0, 0, 3.53]], "born_charges_e": [{"site": "Ca", "mean": 2.55, "tensor": [[1.95, 0, 0], [0, 3.34, 0], [0, 0, 2.36]]}, {"site": "Ti", "mean": 3.87, "tensor": [[4.29, 0, 0], [0, 3.02, 0.02], [0, -0.1, 4.28]]}, {"site": "O1", "mean": -2.37, "tensor": [[-1.8, 0, 0], [0, -1.66, 0], [0, 0, -3.64]]}, {"site": "O2", "mean": -1.62, "tensor": [[-0.78, 0, 0], [0, -2.92, 0.52], [0, 0.74, -1.15]]}, {"site": "O3", "mean": -2.34, "tensor": [[-3.59, 0, 0], [0, -0.94, -0.14], [0, -0.23, -2.5]]}], "infrared_active_frequencies_cm-1": [128, 158, 179, 217, 222, 245, 277, 299, 394, 409, 420, 443, 497, 519, 630, 652, 912, 947], "permittivity_that_each_adds": [0.02, 0.01, 0.13, 0.0, 0.04, 0.47, 0.25, 0.1, 0.13, 1.66, 0.88, 0.87, 0.41, 0.1, 0.02, 0.0, 0.03, 0.22], "other_optical_frequencies_cm-1": [85, 96, 106, 124, 143, 163, 190, 197, 241, 262, 269, 286, 295, 335, 348, 369, 418, 435, 463, 469, 526, 535, 590, 597, 678, 954, 972], "highest_polar_longitudinal_frequency_cm-1": 1046}, "ground_state": {"method": "r²SCAN", "program": "dft", "energy_above_hull_meV_per_atom": 108, "magnetic_order": "none"}, "notes_on_the_results": {"notes": ["Of the 5.34 that the ions add to the mean permittivity, 1.66 comes from the vibration at 409 cm⁻¹ (kinetic energy 72% O, 17% Ti and 11% Ca), 0.88 from that at 420 cm⁻¹ (63% O and 37% Ti) and 0.87 from that at 443 cm⁻¹ (78% O and 22% Ti). The lowest vibration that adds 0.1 or more is at 179 cm⁻¹ (56% O, 29% Ca and 15% Ti), and adds 0.13. The polar vibrations' mean frequency, weighted by what each adds and taken over inverse squares, is 366 cm⁻¹.", "The lowest optical vibration's kinetic energy is 59% O and 41% Ti, and the highest one's 74% O and 26% Ti.", "The structure's symmetry forbids piezoelectricity.", "The remaining notes are on the crystal's structure and ground state.", "The crystal lies 108 meV per atom above another structure of this formula, one built by analogy with a form of CaGe₂O₅, in space group Pbam."]}, "run_times": {"this_property": ["r²SCAN DFPT Γ-point phonons, permittivity and Born charges with their ground state (16 atoms, 40 k-points, further k-points of its own for the field's response): 26 s on 16 vCPUs (AMD EPYC)."]}}